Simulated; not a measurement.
{"formula": "Rb3YTh2Te6", "space_group": "C2/m", "property": "Bader charges", "method": {"name": "r²SCAN+rVV10, with Bader's analysis of the density", "program": "our DFT code", "known_error": "In our tests on over 100 crystals, our DFT code's and VASP's mean charges of an element differed by 0.01 e in the median, and by about 0.3 e at most, in perchlorates, where our DFT code's match a calculation with all the electrons."}, "notes": ["A Bader charge is not an oxidation state: in a salt it's usually smaller, and in an alloy it also counts how the atoms share the space.", "Our own script averages the atoms' charges, and gives any maximum of the density on a bond between two like atoms of a non-metal or metalloid to those atoms.", "Electrons between the atoms, as in an electride, count as an atom's unless the density has a maximum there.", "The values leave out spin–orbit coupling."], "structure": {"cell": {"a": 7.758, "b": 13.438, "c": 8.97, "beta": 106.76}, "sites": [["Rb", "2a", 0, 0, 0], ["Rb", "4g", 0, 0.3314, 0], ["Y", "2d", 0, 0.5, 0.5], ["Th", "4h", 0, 0.1662, 0.5], ["Te", "4i", 0.2426, 0, 0.7111], ["Te", "8j", 0.2342, 0.3358, 0.71]], "relaxed_in": "r²SCAN+rVV10", "starting_structure": "a calculated one from the Alexandria database"}, "values": {"mean_charges_e": {"Rb": 0.76, "Y": 1.78, "Th": 1.91, "Te": -1.31}, "mean_basin_volumes_Å3": {"Rb": 29.3, "Y": 17.3, "Th": 25.5, "Te": 48.6}}, "ground_state": {"method": "r²SCAN+rVV10", "program": "our DFT code", "energy_above_hull_meV_per_atom": 33, "magnetic_order": "none"}, "run_times": {"this_property": ["Our DFT code, r²SCAN+rVV10 single point with Bader charges (12 atoms, 245 k-points): 32 s on 16 vCPUs (Intel Xeon)."]}}